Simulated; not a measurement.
{"material": "Two layers of BiTeI (Te–Bi–I from the bottom), parallel", "series": ["One layer on BiTeI (Te–Bi–I from the bottom), parallel, on a common lattice: the upper layer changes", "BiTeI (Te–Bi–I from the bottom) on one layer, parallel, on a common lattice: the lower layer changes"], "method": "Plane-wave PAW DFT in VASP, with static nuclei and a dipole correction, for a free-standing stack. It's relaxed in r²SCAN+rVV10 at 380 eV and 9×9 k-points, and again in each of rev-vdW-DF2, optB86b-vdW and LDA, on that method's own lattice. The lattice is the lone layer's. HSE06-D3(BJ) gives single points on the r²SCAN+rVV10 structures, at 380 eV and 9×9 k-points. Levels are generalised Kohn–Sham ones, on the mesh and the lines of symmetry, or for HSE06 on its mesh and at the main method's edges and valleys. Spin–orbit coupling is left out unless it's named, and starts with spin were tried in r²SCAN+rVV10. Each layer's type of structure is assumed, and it may never have been made in that form. The whole upper layer is shifted along the cell's long diagonal, and at each shift only its mean place in the plane is held. Each stacking keeps its symmetry, which in the hollows is threefold. Barriers and stresses are read from a Fourier series through those energies and slopes. Real bilayers switch by moving their walls, so the barrier gives no coercive field. The FFT grids are set by hand, so that compared runs share them, and VASP warns wherever one is under its accurate size.", "definitions": "In the eclipsed stacking the facing anions lie over each other, and the hollow ones are a third and two thirds of the cell's long diagonal from it. A stacking's letters are its planes' sites from the bottom, with capitals for the anions and a space between layers. Two layers are parallel if the sites run the same way from the first plane of each to its second. The binding energy is against the layers alone on the same lattice, per area of one interface, and a spacing is between the facing planes of atoms. The potential's step is the electrostatic potential in the vacuum above less that below, and so is positive where the dipole points up. An electron's vacuum level is that much higher below than above. The polarisation is the dipole per area, which is ε₀ times the step. The moved electrons are those that cross the middle of a gap as the layers are put together.", "known_errors": ["Against measurements, r²SCAN+rVV10's mean absolute error, as a share of their mean, is 16% for the steps of BN's and four dichalcogenides' parallel stacks of 2 to 6 layers (chiefly Wang et al., arXiv:2108.07659, and Cao et al., arXiv:2407.20303; 14 values, mostly too low; 18% in changes between like cases, with 13 of 16 the right way; mark met); 2.8% for a BN bilayer's steps up to 1.7 GPa (arXiv:2609.30491; 5 values, mostly too high; 13% in changes between like cases, with 10 of 10 the right way; mark met); 6% for the splittings at K between the layers of WSe₂ (2 values; 36% in changes between like cases, with 1 of 1 the right way; mark met); 7% for bilayers' shear modes (10 values, mostly too low; 29% in changes between like cases, with 4 of 4 the right way; mark met); 6% for their breathing modes (7 values, mostly too low; 48% in changes between like cases, with 5 of 5 the right way; mark met); 51% for a shear wall's width in WS₂ (Weston et al., arXiv:1911.12664, who don't define it; 1 value, too high; mark missed); 0.3% for hexagonal layers' lattice constants, against their bulk crystals' (11 values, mostly too high; 2.2% in changes between like cases, with 53 of 53 the right way; mark met); 1.6% for the distances between layers' middles, against their bulk crystals' (13 values, mostly too high; 3.4% in changes between like cases, with 67 of 67 the right way; mark met). The marks are our own, and were set beforehand.", "Barriers and binding energies weren't checked against measurements. In an early sample of these bilayers, the bridge's energy differs from the RPA's by 6% (40 cases, and 30% at worst) in r²SCAN+rVV10, and by 77% (40 cases, mostly above, and 124% at worst) in HSE06-D3(BJ). Neither the RPA nor HSE06-D3(BJ) has its own spacings, on which that energy depends steeply.", "The LDA has no long-range dispersion. Its binding energies in an early sample of bilayers differ from r²SCAN+rVV10's by 34% (144 cases, mostly below, and 50% at worst).", "In an early sample, Quantum ESPRESSO differs from VASP by 7% (47 cases, mostly below, and at worst −9.9 against +1.9 mV) in the step, and 11% (56 cases, mostly below, and 18% at worst) in the bridge's energy. Each such percentage is the sum of the differences' sizes over the sum of the values'. A later case can differ by more than the sample's worst.", "A Janus layer's own step differs between the codes through Quantum ESPRESSO's potentials, which were made for PBE. In one MoSSe layer its step is 11% under VASP's with PseudoDojo's and 5% over with SG15's, while harder potentials move VASP's by under 2%.", "Band edges and gaps weren't checked against measurements. These methods' gaps, HSE06's included, are usually under a free layer's quasiparticle gap.", "That coupling would move an edge on those atoms by tenths of an eV, and usually narrow the gap."], "layers_from_the_bottom": [{"layer": "BiTeI (Te–Bi–I from the bottom)", "structure": "octahedral (T)", "r²SCAN+rVV10": {"own_lattice_constant_A": 4.352, "strain_percent": 0.0, "size_of_its_own_step_V": 0.38}}], "symmetry": "The two hollow stackings aren't related by symmetry, so they can differ in energy, and their dipoles needn't be opposite.", "lattice_constant_A": {"r²SCAN+rVV10": 4.352, "rev-vdW-DF2": 4.354, "optB86b-vdW": 4.341, "LDA": 4.281}, "binding_energy_in_the_lower_hollow_meV_per_A2": {"r²SCAN+rVV10": 13.8, "LDA": 11.65}, "stackings": {"first hollow": {"sites": "AbC AbC", "spacing_A": {"r²SCAN+rVV10": 3.29, "rev-vdW-DF2": 3.161, "optB86b-vdW": 3.165, "LDA": 2.969}, "potential's_step_mV": {"r²SCAN+rVV10": -818.7, "rev-vdW-DF2": -802.7, "optB86b-vdW": -798.8, "LDA": -675.5, "HSE06-D3(BJ)": -933.0}, "upward_force_left_on_the_upper_layer_eV_per_A_per_cell": {"HSE06-D3(BJ)": -0.126}, "electrons_moved_up_1e12_per_cm2": {"r²SCAN+rVV10": [1.56]}, "shear_mode_of_rigid_layers_per_cm": {"r²SCAN+rVV10": 11.6, "optB86b-vdW": 12.6, "LDA": 14.9}, "breathing_mode_of_rigid_layers_per_cm": {"r²SCAN+rVV10": 20.5, "rev-vdW-DF2": 21.0, "optB86b-vdW": 21.0, "LDA": 24.2}, "gap_eV": {"r²SCAN+rVV10": 1.441, "rev-vdW-DF2": 1.178, "optB86b-vdW": 1.208, "LDA": 1.165, "HSE06": 1.643}, "valence_and_conduction_edges_against_the_vacuum_above_eV": {"r²SCAN+rVV10": [-6.144, -4.703], "rev-vdW-DF2": [-6.069, -4.891], "optB86b-vdW": [-6.017, -4.808], "LDA": [-5.929, -4.764], "HSE06": [-6.374, -4.731]}, "their_places": {"r²SCAN+rVV10": ["0.24 of the way from Γ to K, with 7% and 93% on the layers from the bottom", "Γ, with 90% and 10% on the layers from the bottom"], "HSE06": ["0.24 of the way from Γ to K, with 6% and 94% on the layers from the bottom", "Γ, with 91% and 9% on the layers from the bottom"]}}, "second hollow": {"sites": "AbC BcA", "energy_over_the_first_hollow_meV_per_cell": {"r²SCAN+rVV10": 6.5, "LDA": 17.85, "HSE06-D3(BJ)": 17.16}, "spacing_A": {"r²SCAN+rVV10": 3.362, "rev-vdW-DF2": 3.262, "optB86b-vdW": 3.261, "LDA": 3.099}, "potential's_step_mV": {"r²SCAN+rVV10": -798.8, "rev-vdW-DF2": -782.6, "optB86b-vdW": -778.7, "LDA": -642.2, "HSE06-D3(BJ)": -913.2}, "upward_force_left_on_the_upper_layer_eV_per_A_per_cell": {"HSE06-D3(BJ)": -0.111}, "electrons_moved_up_1e12_per_cm2": {"r²SCAN+rVV10": [0.97]}, "shear_mode_of_rigid_layers_per_cm": {"r²SCAN+rVV10": 10.1, "optB86b-vdW": 10.5, "LDA": 11.2}, "breathing_mode_of_rigid_layers_per_cm": {"r²SCAN+rVV10": 21.0, "rev-vdW-DF2": 21.5, "optB86b-vdW": 21.6, "LDA": 23.9}, "gap_eV": {"r²SCAN+rVV10": 1.463, "rev-vdW-DF2": 1.195, "optB86b-vdW": 1.226, "LDA": 1.186, "HSE06": 1.665}, "valence_and_conduction_edges_against_the_vacuum_above_eV": {"r²SCAN+rVV10": [-6.147, -4.685], "rev-vdW-DF2": [-6.07, -4.874], "optB86b-vdW": [-6.018, -4.791], "LDA": [-5.926, -4.74], "HSE06": [-6.379, -4.714]}, "their_places": {"r²SCAN+rVV10": ["0.24 of the way from Γ to K, with 6% and 94% on the layers from the bottom", "Γ, with 90% and 10% on the layers from the bottom"], "HSE06": ["0.24 of the way from Γ to K, with 6% and 94% on the layers from the bottom", "Γ, with 91% and 9% on the layers from the bottom"]}}, "bridge": {"sites": "midway between the hollows", "energy_over_the_first_hollow_meV_per_cell": {"r²SCAN+rVV10": 22.31, "LDA": 33.1, "HSE06-D3(BJ)": 39.93}, "spacing_A": {"r²SCAN+rVV10": 3.463, "LDA": 3.195}, "potential's_step_mV": {"r²SCAN+rVV10": -791.7, "LDA": -633.3, "HSE06-D3(BJ)": -907.4}, "upward_force_left_on_the_upper_layer_eV_per_A_per_cell": {"HSE06-D3(BJ)": -0.111}}, "eclipsed": {"sites": "AbC CaB", "energy_over_the_first_hollow_meV_per_cell": {"r²SCAN+rVV10": 89.45, "LDA": 98.06, "HSE06-D3(BJ)": 152.82}, "spacing_A": {"r²SCAN+rVV10": 4.072, "rev-vdW-DF2": 3.975, "optB86b-vdW": 3.97, "LDA": 3.836}, "potential's_step_mV": {"r²SCAN+rVV10": -740.6, "rev-vdW-DF2": -720.6, "optB86b-vdW": -716.6, "LDA": -566.7, "HSE06-D3(BJ)": -861.3}, "upward_force_left_on_the_upper_layer_eV_per_A_per_cell": {"HSE06-D3(BJ)": -0.083}}}, "sliding_between_the_hollows": {"change_in_the_step_from_the_first_to_the_second_mV": {"r²SCAN+rVV10": 19.9, "rev-vdW-DF2": 20.1, "optB86b-vdW": 20.1, "LDA": 33.3, "HSE06-D3(BJ)": 19.8}, "half_the_change_in_polarisation_pC_per_m": {"r²SCAN+rVV10": 0.088, "rev-vdW-DF2": 0.089, "optB86b-vdW": 0.089, "LDA": 0.147, "HSE06-D3(BJ)": 0.088}, "methods_agree_on_that_change's_sign": "yes", "methods_agree_on_the_lower_hollow": "yes", "barrier_from_the_lower_hollow_meV_per_cell": {"r²SCAN+rVV10": 22.38, "LDA": 33.51}, "barrier_from_the_lower_hollow_meV_per_A2": {"r²SCAN+rVV10": 1.364, "LDA": 2.111}, "barrier_from_the_higher_hollow_meV_per_cell": {"r²SCAN+rVV10": 15.87, "LDA": 15.65}, "largest_shear_stress_out_of_the_lower_hollow_MPa": {"r²SCAN+rVV10": 269.0, "LDA": 417.0}}, "r²SCAN+rVV10_along_the_long_diagonal": {"shift_from_the_eclipsed_stacking_A": [0.0, 1.256, 2.513, 3.141, 3.769, 4.397, 5.025, 6.282], "energy_meV_per_cell": [89.45, 59.34, 0.0, 12.49, 22.31, 16.12, 6.5, 59.69], "spacing_A": [4.072, 3.77, 3.29, 3.38, 3.463, 3.431, 3.362, 3.78], "potential's_step_mV": [-740.6, -759.8, -818.7, -802.8, -791.7, -793.4, -798.8, -759.7]}, "r²SCAN+rVV10_structure_in_the_first_hollow": {"cell_A": [[3.7691, -2.1761, 0.0], [3.7691, 2.1761, 0.0], [0.0, 0.0, 25.0]], "fractional_positions": {"Te": "0.0000 0.0000 0.2824; 0.0000 0.0000 0.5658", "Bi": "0.3333 0.3333 0.3509; 0.3333 0.3333 0.6345", "I": "0.6667 0.6667 0.4342; 0.6667 0.6667 0.7176"}}, "run_times": ["r²SCAN+rVV10 relaxation in VASP, 6 runs (3 to 6 atoms): 69 to 395 s each on 8 vCPUs (AMD EPYC).", "r²SCAN+rVV10 relaxation in VASP, 6 runs (6 atoms): 297 to 498 s each on 16 vCPUs (AMD EPYC).", "r²SCAN+rVV10 single point and bands in VASP, 2 runs (6 atoms): 187 to 478 s each on 16 vCPUs (AMD EPYC).", "r²SCAN+rVV10 single points in VASP, 2 runs (6 atoms): 840 to 1,125 s each on 8 vCPUs (AMD EPYC).", "rev-vdW-DF2 relaxation in VASP, 10 runs (3 to 6 atoms): 40 to 503 s each on 8 vCPUs (AMD EPYC, Intel Xeon).", "rev-vdW-DF2 single point and bands in VASP, 2 runs (6 atoms): 128 to 134 s each on 8 vCPUs (AMD EPYC, Intel Xeon).", "rev-vdW-DF2 single point and bands with spin–orbit coupling in VASP, 2 runs (6 atoms): 421 to 436 s each on 16 vCPUs (AMD EPYC, Intel Xeon).", "rev-vdW-DF2 single points in VASP, 2 runs (6 atoms): 251 to 310 s each on 8 vCPUs (AMD EPYC).", "optB86b-vdW relaxation in VASP, 10 runs (3 to 6 atoms): 72 to 873 s each on 8 vCPUs (AMD EPYC, Intel Xeon).", "optB86b-vdW single point and bands in VASP, 2 runs (6 atoms): 132 to 243 s each on 8 vCPUs (AMD EPYC).", "optB86b-vdW single points in VASP, 2 runs (6 atoms): 213 to 261 s each on 8 vCPUs (AMD EPYC, Intel Xeon).", "LDA relaxation in VASP, 10 runs (3 to 6 atoms): 19 to 974 s each on 8 vCPUs (AMD EPYC, Intel Xeon).", "LDA single point and bands in VASP, 2 runs (6 atoms): 103 to 120 s each on 8 vCPUs (Intel Xeon).", "LDA single points in VASP, 2 runs (6 atoms): 169 to 202 s each on 8 vCPUs (AMD EPYC).", "HSE06-D3(BJ) single point in VASP, 4 runs (6 atoms): 2,383 to 3,678 s each on 32 vCPUs (Intel Xeon).", "r²SCAN+rVV10 single points with spin in VASP, 2 runs (6 atoms): 539 to 583 s each on 8 vCPUs (AMD EPYC).", "r²SCAN+rVV10 single points of the layers, together and alone, in VASP, 2 runs (6 atoms): 327 to 424 s each on 8 vCPUs (AMD EPYC)."]}